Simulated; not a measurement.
{"formula": "C4H12F6N2Si", "space_group": "C2/c", "property": "relaxed structure and formation energy", "method": {"name": "r²SCAN+rVV10", "program": "dft", "known_error": "On molecular and organic crystals with hydrogen in our tests, none with a Hubbard U, it put 14 formation energies 0.1 eV per atom below their measured enthalpies, and made volumes 5% too small, on average. Its competing phases and elements may have used any of our builds. Put on one zero, their energies agreed within 0.13 meV per atom in nine of ten, but about one magnetic run in fifty ended in another state."}, "notes": ["The hull is built from a list of measured and predicted phases of these elements, in the same method. Most of those were relaxed by a learned potential and then loosely by DFT, which in a few left the potential's cell as it was.", "The formation energy leaves out zero-point energy, which matters with so much hydrogen, and in our tests those of compounds rich in N–H bonds lay 0.06 to 0.19 eV per atom below their measured enthalpies.", "The cohesive energy is relative to free atoms, and not to free molecules.", "An organic compound can lie far above the hull and still keep, since its bonds change only over high barriers.", "The groups are judged by their atoms' distances, and leave out bonds to metals.", "A label such as H1 counts that element's sites, in the structure's order.", "The formation energy is relative to N₂ molecules, H₂ molecules, diamond Si, graphite and F₂ molecules.", "Our list of phases has no other structure of this formula, so none was compared.", "In a crystal of molecules, the gap in r²SCAN+rVV10 was typically 35 to 45% narrower than by G₀W₀ in our tests."], "values": {"formation_energy_eV_per_atom": -1.161, "energy_above_hull_meV_per_atom": 91, "cohesive_energy_eV_per_atom": 4.3, "band_gap_eV": 7.69, "gap_is_direct": false, "least_direct_gap_eV": 7.7, "density_g_per_cm3": 1.84, "volume_Å3_per_atom": 8.3, "magnetic_order": "none", "covalent_groups_of_non_metals_per_formula_unit": {"C4H12N2": 1, "SiF6": 1}, "dimensions_of_bonding": 0, "is_polar": false, "nearest_neighbours_Å": {"N–H": 1.03, "H–C": 1.09, "Si–F": 1.69}, "neighbours": {"N": "2 H at 1.03 Å (107° apart) and 2 C at 1.49 Å (C–N–C 112°)", "H1, H2, H4 and H5": "1 C at 1.09 Å", "H3 and H6": "1 N at 1.03 Å, facing 1 F at 1.86 to 1.88 Å (N–H···F 146°)", "Si": "6 F (4 at 1.69 and 2 at 1.71 Å) [SiF₆ octahedron]", "C1 and C2": "2 H at 1.09 Å (109 to 110° apart), 1 N at 1.49 Å and 1 C at 1.51 Å (N–C–C 110°)", "F1, F2 and F3": "1 Si at 1.69 to 1.71 Å"}, "lowest_mixture_of_other_formulas": [{"formula": "(NH4)2SiF6", "space_group": "P6_3mc", "share_of_atoms": 0.68, "formation_energy_eV_per_atom": -1.766, "structure_is_from": "the Materials Project"}, {"formula": "CH4", "space_group": "I-43m", "share_of_atoms": 0.2, "formation_energy_eV_per_atom": -0.258, "structure_is_from": "the Materials Project"}, {"formula": "C", "share_of_atoms": 0.12}], "energy_above_that_mixture_meV_per_atom": 91}, "measured": ["Measured at an unlisted temperature: a = 10.577 Å, b = 7.317 Å, c = 11.598 Å and β = 99.17° (Zeitschrift für Kristallographie - New Crystal Structures 216, 391, 2001; COD 8101032). The relaxed volume is 6.3% smaller. In the measured cell, the relaxed fractional coordinates put every atom within 0.22 Å of its measured place. One Si atom's 6 nearest F in the measured crystal lie at a mean of 1.65 Å, and in the relaxed one the same atoms lie at a mean of 1.70 Å. Either the calculation or the measurement may be at fault, since published coordinates are often much less sure than the cell.", "Measured: volume 8.86 Å³/atom (293 K, diffraction)."], "structure": {"cell": {"a": 10.642, "b": 7.139, "c": 11.061, "beta": 98.8}, "sites": [["N", "8f", 0.2249, 0.1275, 0.3975], ["H", "8f", 0.0648, 0.2663, 0.4407], ["H", "8f", 0.1221, 0.3533, 0.3089], ["H", "8f", 0.1695, 0.026, 0.35], ["H", "8f", 0.1708, 0.4287, 0.988], ["H", "8f", 0.1877, 0.0114, 0.5618], ["H", "8f", 0.1986, 0.3497, 0.6475], ["Si", "4e", 0, 0.7773, 0.25], ["C", "8f", 0.1497, 0.3028, 0.4019], ["C", "8f", 0.2286, 0.4486, 0.4781], ["F", "8f", 0.0173, 0.0541, 0.6466], ["F", "8f", 0.0236, 0.3896, 0.6473], ["F", "8f", 0.1603, 0.2227, 0.7995]], "relaxed_in": "r²SCAN+rVV10", "before_relaxation": {"source": "a measured one from the Crystallography Open Database", "space_group": "C2/c", "cell": {"a": 10.577, "b": 7.317, "c": 11.598, "beta": 99.17}, "sites": [["N", "8f", 0.2267, 0.1334, 0.4016], ["H", "8f", 0.0738, 0.2773, 0.4359], ["H", "8f", 0.1279, 0.3504, 0.326], ["H", "8f", 0.1785, 0.0497, 0.3578], ["H", "8f", 0.1788, 0.4479, 0.9859], ["H", "8f", 0.1962, 0.022, 0.5553], ["H", "8f", 0.2043, 0.3433, 0.6326], ["Si", "4e", 0, 0.7856, 0.25], ["C", "8f", 0.1517, 0.3031, 0.4046], ["C", "8f", 0.23, 0.4436, 0.48], ["F", "8f", 0.0181, 0.0556, 0.6549], ["F", "8f", 0.0225, 0.3715, 0.655], ["F", "8f", 0.1598, 0.214, 0.7936]]}}, "notes_on_the_results": {"notes": ["DFT reaches this structure both by itself and after a learned potential has taken the relaxation's first steps. No distortion of lower symmetry was looked for, except any that an order of spins or orbitals brings, so the crystal may be unstable against one.", "Its volume ends 6% smaller than in the measured structure from which it began. The calculation leaves out thermal and zero-point expansion.", "The strongest bonds, judged by their lengths, form separate C₄H₁₂N₂ and SiF₆ groups, and the shortest contact between those is H–F at 1.86 Å. Between atoms other than H it is N–F at 2.77 Å.", "The relaxed crystal is itself among the listed phases, and the Materials Project or the COD lists a sample in its space group.", "No moments survive from a start with parallel spins.", "The band gap is indirect, from the zone-boundary point k = (0.5, 0.5, 0) to Γ. The least direct gap lies at Γ. Here k is in the reciprocal axes of the conventional cell."]}, "run_times": {"relaxation_and_ground_state": ["The learned potential PET-MAD, first guess at the structure, which DFT may not use (50 atoms): 31 s on 4 vCPUs (AMD EPYC).", "r²SCAN+rVV10 single point, 2 runs (50 atoms, 24 k-points, spin-polarised): 9 to 11 s each on 16 vCPUs (AMD EPYC).", "r²SCAN+rVV10 relaxation, 4 runs (50 atoms): from 9 s (18 k-points, 6 steps) to 23 s (24 k-points, 12 steps) on 16 vCPUs (AMD EPYC), summing to 62 s.", "r²SCAN+rVV10 single point with band energies, 2 runs (50 atoms, 24 k-points): 9 s (bands at 14 k-points) and 12 s (bands at 43 k-points) on 16 vCPUs (AMD EPYC).", "Together these used 30 vCPU-minutes."]}}